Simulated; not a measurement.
{"formula": "YAlSe3", "space_group": "Pm", "property": "band gap", "method": {"name": "HSE06, without phonons or spin–orbit coupling, but for the values that name the coupling", "program": "dft", "known_error": "In our tests on 150 semiconductors to which it gave 1 to 4 eV, HSE06 missed the measured gap by 0.3 eV on average, and was up to about 1 eV too narrow in ionic ones."}, "notes": ["HSE06's band edges were sought on its k-mesh, at points where the ground state's bands lie at or near their edges, and where its own levels pointed to a narrower gap. So a place that symmetry doesn't fix is usually taken from those bands, and is only rough.", "In our tests on 16 gaps under 4 eV, HSE06 with the coupling was 0.2 eV narrower than measured on average, and it can be 1 eV narrower in an ionic crystal.", "Coordinates of k are in the reciprocal axes of the conventional cell."], "values": {"band_gap_eV": 2.43, "gap_type": "indirect", "valence_top_at": "near k = (0, 0.15, 0)", "conduction_bottom_at": "Γ", "least_direct_gap_eV": 2.48, "least_direct_gap_at": "Γ", "band_gap_with_spin_orbit_eV": 2.37}, "structure": {"cell": {"a": 7.256, "b": 3.887, "c": 10.224, "beta": 105.87}, "sites": [["Y", "1a", 0, 0, 0], ["Y", "1a", 0.0009, 0, 0.3758], ["Al", "1b", 0.2121, 0.5, 0.6527], ["Al", "1b", 0.5685, 0.5, 0.0159], ["Se", "1a", 0.3619, 0, 0.5849], ["Se", "1a", 0.6326, 0, 0.1611], ["Se", "1b", 0.127, 0.5, 0.2147], ["Se", "1b", 0.2325, 0.5, 0.8936], ["Se", "1b", 0.7407, 0.5, 0.8547], ["Se", "1b", 0.8812, 0.5, 0.5307]], "relaxed_in": "r²SCAN+rVV10", "starting_structure": "a calculated one from the Alexandria database"}, "ground_state": {"method": "r²SCAN+rVV10", "program": "dft", "energy_above_hull_meV_per_atom": 25, "band_gap_eV": 2.0, "magnetic_order": "none"}, "notes_on_the_results": {"notes": ["At their nearest, the two edges' k-points lie 0.24 Å⁻¹ apart.", "The gap with spin–orbit coupling is HSE06's, less the 0.06 eV that the coupling takes from the gap in r²SCAN on this structure."]}, "run_times": {"this_property": ["HSE06 single point with band energies (10 atoms, 36 k-points, bands at 4 k-points): 26 s on 16 vCPUs (AMD EPYC).", "r²SCAN single point, 2 runs (10 atoms): 10 s (36 k-points) and 22 s (140 k-points) on 4 vCPUs (AMD EPYC).", "r²SCAN single point with band energies (10 atoms, 36 k-points, bands at 92 k-points): 11 s on 16 vCPUs (AMD EPYC).", "r²SCAN single point with band energies, 2 runs (10 atoms, 36 k-points): 15 s (bands at 10 k-points) and 25 s (bands at 42 k-points) on 4 vCPUs (AMD EPYC).", "r²SCAN+SOC single point with band energies (10 atoms, 36 k-points, with a search for the band edges over many further k-points): 45 s on 16 vCPUs (AMD EPYC).", "Together these used 27 vCPU-minutes.", "Of these, the runs added for a study of the band edges with spin–orbit coupling (methods run: r²SCAN, r²SCAN+SOC) used 20 vCPU-minutes.", "A calculation may also rest on runs that weren't added for it."]}}